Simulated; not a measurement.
{"formula": "Sc2BiS", "space_group": "R-3m", "property": "relaxed structure and formation energy", "method": {"name": "r²SCAN", "program": "dft", "known_error": "On compounds other than oxides and halides in our tests, it missed measured formation enthalpies by 0.06 eV per atom and volumes by 1.6% on average. Its competing phases and elements may have used any of our builds. Put on one zero, their energies agreed within 0.13 meV per atom in nine of ten, but about one magnetic run in fifty ended in another state."}, "notes": ["A learned potential took the relaxation's first steps, and DFT finished it. No distortion of lower symmetry was looked for, except any that an order of spins or orbitals brings, so the crystal may be unstable against one.", "The values with spin–orbit coupling rest on a further run, with no atom moved. All the others leave it out.", "The hull is built from a list of measured and predicted phases of these elements, in the same method. Most of those were relaxed by a learned potential and then loosely by DFT, which in a few left the potential's cell as it was.", "In our tests the cohesive energies of 22 transition metals missed by 0.4 eV per atom on average, and a compound carries its elements' errors in proportion.", "Without spin–orbit coupling, which lowers free atoms of Tl, Pb, Bi and Po, the cohesive energy is too high.", "The states at the Fermi level are averaged over about 0.1 eV.", "The formation energy is relative to hcp Sc (ferromagnetic in r²SCAN, unlike the real metal; the moments lower that metal by about 40 meV per Sc atom), rhombohedral Bi and orthorhombic S₈.", "Our list of phases has no other structure of this formula, so none was compared."], "values": {"formation_energy_eV_per_atom": -1.393, "energy_above_hull_meV_per_atom": 94, "cohesive_energy_eV_per_atom": 4.72, "band_gap_eV": 0.0, "states_at_fermi_level_per_eV_per_atom": 0.52, "unenhanced_sommerfeld_coefficient_mJ_per_K2_per_mol_of_atoms": 1.22, "density_g_per_cm3": 6.26, "volume_Å3_per_atom": 21.94, "magnetic_order": "none", "formation_energy_with_spin_orbit_eV_per_atom": -1.383, "band_gap_with_spin_orbit_eV": 0.0, "states_at_fermi_level_with_spin_orbit_per_eV_per_atom": 0.54, "dimensions_of_bonding": 3, "is_polar": false, "nearest_neighbours_Å": {"Sc–S": 2.65, "Sc–Bi": 2.96}, "neighbours": {"Sc": "3 S at 2.65 Å, 3 Bi at 2.96 Å and 3 Sc at 3.60 Å", "Bi": "6 Sc at 2.96 Å [octahedron, angles 82 to 98°]", "S": "6 Sc at 2.65 Å [SSc₆ octahedron, angles 85 to 95°]"}, "shortest_distances_of_other_pairs_Å": {"Bi–Bi": 3.9}, "lowest_mixture_of_other_formulas": [{"formula": "ScBi", "space_group": "P6_3/mmc", "share_of_atoms": 0.5, "formation_energy_eV_per_atom": -0.85, "structure_is_from": "our own calculations"}, {"formula": "ScS", "space_group": "P6_3/mmc", "share_of_atoms": 0.5, "formation_energy_eV_per_atom": -2.123, "structure_is_by_analogy": true}], "energy_above_that_mixture_meV_per_atom": 94}, "structure": {"cell": {"a": 3.901, "c": 19.978}, "sites": [["Sc", "6c", 0, 0, 0.2368], ["Bi", "3a", 0, 0, 0], ["S", "3b", 0, 0, 0.5]], "relaxed_in": "r²SCAN", "before_relaxation": {"source": "a calculated one from the Alexandria database", "space_group": "R-3m", "cell": {"a": 3.868, "c": 20.406}, "sites": [["Sc", "6c", 0, 0, 0.2343], ["Bi", "3a", 0, 0, 0], ["S", "3b", 0, 0, 0.5]]}}, "notes_on_the_results": {"notes": ["Through its 3 S, Sc shares edges with 3 Sc, and corners with 9 Sc (Sc–S–Sc 95 to 180°). That count leaves out Bi.", "No lower state came from starting with parallel or opposed spins. The first, coarse run had moments, which died in the relaxation."]}, "run_times": {"relaxation_and_ground_state": ["The learned potential PET-MAD, first guess at the structure, which DFT may not use (4 atoms): 11 s on 4 vCPUs (Intel Xeon).", "r²SCAN single point, 10 runs: from 5 s (4 atoms, 392 k-points, light settings) to 16 s (8 atoms, 196 k-points, spin-polarised, light settings) on 4 vCPUs (AMD EPYC), summing to 88 s.", "r²SCAN relaxation, 2 runs (4 atoms, 500 k-points, spin-polarised, 5 steps): 14 to 16 s each on 4 vCPUs (AMD EPYC).", "r²SCAN relaxation (4 atoms, 2,916 k-points, 5 steps): 16 s on 16 vCPUs (AMD EPYC).", "r²SCAN single point with band energies (4 atoms, 500 k-points, bands at 266 k-points): 10 s on 4 vCPUs (AMD EPYC).", "r²SCAN single point with density of states (4 atoms, 1,728 k-points): 13 s on 4 vCPUs (AMD EPYC).", "r²SCAN+SOC single point with density of states (4 atoms, 1,728 k-points): 15 s on 16 vCPUs (AMD EPYC).", "Together these used 18 vCPU-minutes."]}}